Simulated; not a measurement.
{"formula": "RbUI4", "space_group": "C2/m", "property": "magnetic ground state among collinear orders", "method": {"name": "r²SCAN+rVV10", "program": "dft", "known_error": "On compounds of Ce, Yb and the actinides in our tests, it told rightly whether a magnet has a net moment or is an antiferromagnet in 29 of 41, and gave moments to 30 of 43 that have no magnetic order. Its competing phases and elements may have used any of our builds. Put on one zero, their energies agreed within 0.13 meV per atom in nine of ten, but about one magnetic run in fifty ended in another state."}, "notes": ["The moments are spins alone, and a site's is that within a sphere whose radius is about 0.4 of its atom's shortest bond.", "The values with spin–orbit coupling rest on a further run, with no atom moved and the spins started along c. All the others leave it out. A small change in an actinide's spin doesn't show that the coupling matters little.", "A partly filled 5f shell has several states in r²SCAN, and a calculation can end in one that is up to 0.1 eV per atom above the lowest, with another gap and another ranking of the magnetic orders.", "The moments on uranium are the spins alone, without the orbital moment, which opposes the spin and is usually as large or larger. The real moments on uranium, and their order, may be quite different, or they may vanish.", "The fillings of the 5f orbitals in these states weren't compared, so some of the difference between them may not be a coupling of the spins.", "r²SCAN puts the filled 5f levels of uranium too high and the empty ones too low, so the real gap may be much wider than r²SCAN's, as it was by 1.5 to 2 eV in our tests of three dioxides.", "With spin–orbit coupling a gap in r²SCAN+rVV10 is usually too narrow, so it needn't be nearer the real one than the gap without."], "caution": "Some of these results are doubtful; see the notes after them.", "values": {"magnetic_order": "antiferromagnetic", "kind_of_order_is_decided_in_this_method": true, "net_moment_μB_per_formula_unit": 0.0, "site_moments_μB": {"U": [2.84, -2.84]}, "with_spin_orbit": {"sizes_of_spin_moments_μB": {"U": 2.71}}, "without_it_on_the_same_k_points": {"sizes_of_spin_moments_μB": {"U": 2.84}}, "list_of_orders": [{"order": "the ground state's order (spins opposed in none of the U–U pairs at 4.69 Å, all at 7.24 Å and all at 9.17 Å)", "energy_meV_per_magnetic_atom": -54}, {"order": "spins opposed in all of the U–U pairs at 4.69 Å, half at 7.24 Å and all at 9.17 Å", "energy_meV_per_magnetic_atom": -54}, {"order": "spins opposed in all of the U–U pairs at 4.69 Å, half at 7.24 Å and none at 9.17 Å", "energy_meV_per_magnetic_atom": -54}, {"order": "spins opposed in none of the U–U pairs at 4.69 Å, none at 7.24 Å and all at 9.17 Å", "energy_meV_per_magnetic_atom": -0.4}, {"order": "parallel spins", "energy_meV_per_magnetic_atom": 0}]}, "structure": {"cell": {"a": 13.768, "b": 4.701, "c": 9.114, "beta": 104.91}, "sites": [["Rb", "2a", 0, 0, 0], ["U", "2d", 0, 0.5, 0.5], ["I", "4i", 0.1275, 0, 0.4064], ["I", "4i", 0.3613, 0, 0.1739]], "relaxed_in": "r²SCAN+rVV10", "starting_structure": "a calculated one from the Alexandria database"}, "ground_state": {"method": "r²SCAN+rVV10", "program": "dft", "energy_above_hull_meV_per_atom": 80}, "notes_on_the_results": {"notes": ["By their coarse meshes of k-points, the list's energies can be several meV off.", "Spins are parallel out to 4.70 Å, and opposed in all of the U–U pairs at 7.27 Å and in all at 9.11 Å.", "This is the lowest state found from 11 collinear starts. The list's distances and energies, per U, are from rougher runs with fewer k-points, on the structure relaxed from parallel spins. With the two compared states relaxed and with the full k-points, this state lies 57 meV per U below parallel spins. The list leaves out further states, from −0.1 up."]}}